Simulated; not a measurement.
{"formula": "Zr6VSb2", "space_group": "P-62m", "property": "Mössbauer parameters", "of": {"nucleus": "121Sb"}, "method": {"name": "r²SCAN", "program": "dft", "known_error": "In our tests its isomer shifts missed 16 measured ones by 0.5 mm/s on average, and its quadrupole couplings missed 83 measured ones of various elements, three of them Sb's, by 10% in the median."}, "notes": ["The parameters are for atoms at rest. Velocities are for the γ ray of 37.13 keV. The coupling is eQVzz, for the ground level's tabulated quadrupole moment Q of −543 mb (Stone, IAEA, INDC(NDS)-0833, 2021).", "The hyperfine field rests on the calculated magnetic order, leaves out its orbital and dipolar parts, and isn't given as a value. At Sb in Pd₂MnSb it was 15% too large (Phys. Rev. C 13, OSTI 7362589).", "The isomer shift is against InSb, from the density at the nucleus by a straight line that is fitted to the measured shifts of 16 sites. In our tests that line put InSb itself at +0.47 mm/s, and not at zero. How well it ranks similar crystals hasn't been tested.", "Spin–orbit coupling is left out, which can move the gradients at and beside Sb. In our tests it moved some heavy elements' by next to nothing, and Bi's in Bi₂Se₃ by over half.", "The gradients are those of the magnetic state, whose order, uneven filling of the orbitals or slight distortion can give a site a gradient or an asymmetry that the structure's symmetry forbids.", "The remaining notes are on the crystal's structure and ground state.", "r²SCAN can give a metal moments that are too large, or that the real one lacks, and can choose the wrong order."], "caution": "The crystal's structure or ground state is in some doubt; see the notes after the results.", "values": {"sites": {"Sb": {"isomer_shift_mm_per_s": 2.12, "quadrupole_coupling_mm_per_s": -0.76, "Vzz_1e21_V_per_m2": 1.74, "asymmetry": 0.29, "Vzz_axis": "along c", "contact_hyperfine_field_T": null}}}, "structure": {"cell": {"a": 7.779, "c": 3.777}, "sites": [["Zr", "3f", 0.4016, 0, 0], ["Zr", "3g", 0.7561, 0, 0.5], ["V", "1a", 0, 0, 0], ["Sb", "2d", "1/3", "2/3", 0.5]], "relaxed_in": "r²SCAN", "starting_structure": "a calculated one from the Alexandria database"}, "ground_state": {"method": "r²SCAN", "program": "dft", "energy_above_hull_meV_per_atom": 18, "magnetic_order": "antiferromagnetic"}, "notes_on_the_results": {"notes": ["At Sb the calculation gives a contact hyperfine field of zero.", "By Löwdin's projections, Sb's valence shell holds 1.49 s and 3.80 p electrons, of which the p orbital along the axis of Vzz holds 1.25 electrons, and the two across it 1.28 each on average. These counts move charge from anions to cations, so they compare only between sites with like neighbours, and to about 0.03 electron. In our tests an imbalance of under 0.2 electron followed the gradient poorly. In a few test crystals an s electron was worth about −19 mm/s of shift, and a p electron +1.", "The remaining notes are on the crystal's structure and ground state.", "In its magnetic order, a distortion strains the crystal by up to 0.5% and shifts atoms by up to 0.05 Å, which is averaged out in the structure that is given."]}, "run_times": {"this_property": ["r²SCAN single point with electric field gradients, 2 runs (18 atoms, spin-polarised): 84 s (245 k-points) and 2.9 min (576 k-points) on 16 vCPUs (AMD EPYC).", "r²SCAN single point (18 atoms, 512 k-points, spin-polarised): 3.2 min on 16 vCPUs (AMD EPYC).", "Together these used 2.0 vCPU-hours."]}}